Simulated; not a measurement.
{"formula": "CoNi5Rh4", "space_group": "C2/m", "property": "plasma frequency and Fermi velocity", "method": {"name": "r²SCAN", "program": "The DFT code and BoltzTraP2 26.3.1", "known_error": "In our tests on 28 metals, its plasma frequencies missed the measured ones by 13% in the median and were mostly too high, most of all in the magnets Fe and FeSn, at 1.7 and 2.6 times the measured."}, "notes": ["BoltzTraP2 interpolated the bands from 10298 irreducible k-points. The sums over the Fermi surface are at 300 K, without spin–orbit coupling. The plasma frequency is Drude's, unscreened. All electrons are taken to have one mean free path λ, which isn't calculated. Correlations that make electrons heavier are left out.", "These are the figures of the magnetic order that is given, and can change much with that order.", "The remaining notes are on the crystal's structure and ground state.", "r²SCAN puts the magnetic metals Cr, Fe and Co too low in energy beside many of their compounds, so one that has been made can seem unstable, most of all where that element is among its competing phases.", "r²SCAN can give a metal moments that are too large, or that the real one lacks, and can choose the wrong order."], "caution": "The crystal's structure or ground state is in some doubt; see the notes after the results.", "values": {"plasma_frequency_eV": 5.16, "rms_fermi_velocity_1e5_m_per_s": 3.75, "resistivity_times_mean_free_path_1e-16_ohm_m2": 8.68, "lowest_plasma_frequency_eV": 4.54, "highest_plasma_frequency_eV": 5.62, "resistivity_times_mean_free_path_along_best_axis_1e-16_ohm_m2": 7.41, "resistivity_times_mean_free_path_along_worst_axis_1e-16_ohm_m2": 10.8, "spin_polarisation_of_current_percent": 34}, "structure": {"cell": {"a": 13.204, "b": 3.661, "c": 5.142, "beta": 102.67}, "sites": [["Co", "2a", 0, 0, 0], ["Ni", "2c", 0, 0, 0.5], ["Ni", "4i", 0.2003, 0, 0.5969], ["Ni", "4i", 0.4002, 0, 0.2079], ["Rh", "4i", 0.1983, 0, 0.097], ["Rh", "4i", 0.4043, 0, 0.6998]], "relaxed_in": "r²SCAN", "starting_structure": "a calculated one from the Alexandria database"}, "ground_state": {"method": "r²SCAN", "program": "dft", "energy_above_hull_meV_per_atom": 21, "magnetic_order": "ferromagnetic"}, "notes_on_the_results": {"notes": ["The plasma frequency is 5.62 eV along c, 5.26 along b and 4.54 normal to the bc plane, with a root mean square of 5.16.", "The resistivity times λ is 7.41 × 10⁻¹⁶ Ω m² at 3° from c, 8.47 along b and 10.8 at 3° from the normal to the bc plane, with a harmonic mean of 8.68.", "The mean plasma frequency is 4.23 eV for the majority spin and 2.95 eV for the minority spin, which add in squares. In these sums the two spins have 0.19 and 0.68 states per eV and atom, with root-mean-square velocities of 6.54 and 2.44 × 10⁵ m/s. With one relaxation time, the current's spin polarisation is 34%, in favour of the majority spin.", "The remaining notes are on the crystal's structure and ground state.", "The ground state leaves out spin–orbit coupling, which is strong on Rh, and can change or remove the moments, and with them the order and any gap."]}, "run_times": {"this_property": ["r²SCAN single point with band energies, 48 runs (10 atoms, 768 k-points, spin-polarised): from 31 s (bands at 320 k-points) to 2.2 min (bands at 329 k-points) on 16 vCPUs, summing to 35 min.", "BoltzTraP2, band interpolation and Boltzmann transport, 3 runs (10 atoms): from 15 s (21 bands, 176 irreducible k-points) to 30 s (22 bands, 1,318 irreducible k-points) on 4 vCPUs (Intel Xeon), summing to 67 s.", "BoltzTraP2, band interpolation and Boltzmann transport, 2 runs (10 atoms, 22 bands): 48 s (3,455 irreducible k-points) and 9.1 min (10,298 irreducible k-points) on 32 vCPUs.", "Together these used 15 vCPU-hours."]}}